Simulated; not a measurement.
{"formula": "Pu", "space_group": "P2_1/m", "property": "a calculation that gave no result", "of": {"calculation": "small strains"}, "method": {"name": "small strains, for the crystal as relaxed in r²SCAN", "program": "The DFT code for the ground state"}, "notes": ["The remaining notes are on the crystal's structure and ground state.", "A partly filled 5f shell has several states in r²SCAN, and a calculation can end in one that is up to 0.1 eV per atom above the lowest, with another gap and another ranking of the magnetic orders. In our tests, r²SCAN's volumes for metals with moments on plutonium ran from 6% too small to 10% too large.", "The ground state's moments on plutonium are the spins alone, without the orbital moments that spin–orbit coupling brings. The real moments on plutonium, and their order, may be quite different, and in many such metals they vanish.", "DFT can miss strong correlation in the 5f bands of plutonium, so the real states at the Fermi level may be quite different.", "r²SCAN can give a metal moments that are too large, or that the real one lacks, and can choose the wrong order."], "caution": "The crystal's structure or ground state is in some doubt; see the notes after the results.", "structure": {"cell": {"a": 6.382, "b": 4.72, "c": 13.307, "beta": 103.68}, "sites": [["Pu", "2e", -0.2218, 0.25, 0.3119], ["Pu", "2e", 0.0333, 0.25, 0.8091], ["Pu", "2e", 0.1542, 0.25, 0.0636], ["Pu", "2e", 0.4084, 0.25, 0.5629], ["Pu", "2e", 0.2774, 0.25, 0.3127], ["Pu", "2e", 0.6514, 0.25, 0.064], ["Pu", "2e", 0.5363, 0.25, 0.8145], ["Pu", "2e", 0.9032, 0.25, 0.5597]], "relaxed_in": "r²SCAN", "starting_structure": "a measured one from the Crystallography Open Database"}, "ground_state": {"method": "r²SCAN", "program": "dft", "energy_above_hull_meV_per_atom": 0, "magnetic_order": "antiferromagnetic"}, "notes_on_the_results": {"notes": ["A strained cell's electrons did not reach self-consistency.", "The remaining notes are on the crystal's structure and ground state.", "The crystal's relaxation moved far from the starting structure.", "Its volume ends 21% larger and its cell's c ends 21% longer than in the measured structure from which it began, which is beyond the usual error.", "The crystal's structure is within 0.1 Å of space group I4/mmm."]}, "run_times": {"this_calculation": ["r²SCAN relaxation in a fixed cell for the elastic constants, 5 runs (16 atoms, 280 k-points, spin-polarised): from 44 min (3 steps) to 2.8 h (4 steps) on 16 vCPUs (Intel Xeon), summing to 6.7 h.", "r²SCAN relaxation in a fixed cell for the elastic constants, with its SCF unconverged, 7 runs (16 atoms, 280 k-points, spin-polarised): 27 to 90 min each on 16 vCPUs, summing to 6.0 h.", "Together these used 204 vCPU-hours."]}}